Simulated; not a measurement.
{"formula": "Y4Al2O", "space_group": "I4/mmm", "property": "relaxed structure and formation energy", "method": {"name": "r²SCAN", "program": "dft", "known_error": "On alloys and other crystals with few anions or none in our tests, it missed measured formation enthalpies by 0.05 eV per atom and volumes by 1.5% on average. Its competing phases and elements may have used one too. Put on one zero, their energies agreed within 0.13 meV per atom in nine of ten, but about one magnetic run in fifty ended in another state."}, "notes": ["A learned potential took the relaxation's first steps, and DFT finished it. No distortion of lower symmetry was looked for, except any that an order of spins or orbitals brings, so the crystal may be unstable against one.", "The hull is built from a list of measured and predicted phases of these elements, in the same method. Most of those were relaxed by a learned potential and then loosely by DFT, which in a few left the potential's cell as it was.", "In our tests the cohesive energies of 22 transition metals missed by 0.4 eV per atom on average, and a compound carries its elements' errors in proportion.", "The states at the Fermi level are averaged over about 0.1 eV.", "A label such as Y1 counts that element's sites, in the structure's order.", "The formation energy is relative to hcp Y (ferromagnetic in r²SCAN, unlike the real metal; the moments lower it by about 40 meV per atom), fcc Al and O₂ molecules.", "Our list of phases has no other structure of this formula, so none was compared."], "structure": {"cell": {"a": 4.583, "c": 16.069}, "sites": [["Y", "4c", 0, 0.5, 0], ["Y", "4e", 0, 0, 0.1697], ["Al", "4e", 0, 0, 0.3641], ["O", "2a", 0, 0, 0]], "relaxed_in": "r²SCAN", "before_relaxation": {"source": "a calculated one from the Alexandria database", "space_group": "I4/mmm", "cell": {"a": 4.601, "c": 16.006}, "sites": [["Y", "4c", 0, 0.5, 0], ["Y", "4e", 0, 0, 0.1714], ["Al", "4e", 0, 0, 0.3644], ["O", "2a", 0, 0, 0]]}}, "values": {"formation_energy_eV_per_atom": -1.127, "energy_above_hull_meV_per_atom": 81, "cohesive_energy_eV_per_atom": 4.91, "band_gap_eV": 0.0, "states_at_fermi_level_per_eV_per_atom": 0.33, "unenhanced_sommerfeld_coefficient_mJ_per_K2_per_mol_of_atoms": 0.78, "density_g_per_cm3": 4.19, "volume_Å3_per_atom": 24.11, "magnetic_order": "none", "dimensions_of_bonding": 3, "is_polar": false, "nearest_neighbours_Å": {"Y–O": 2.29, "Y–Al": 3.12}, "neighbours": {"Y1": "2 O at 2.29 Å (180° apart), 4 Al at 3.17 Å and 8 Y (4 at 3.24 and 4 at 3.56 Å)", "Y2": "1 O at 2.73 Å, 5 Al (1 at 3.12 and 4 at 3.29 Å) and 4 Y at 3.56 Å", "Al": "9 Y (1 at 3.12, 4 at 3.17 and 4 at 3.29 Å)", "O": "6 Y (4 at 2.29 and 2 at 2.73 Å) [OY₆ octahedron, uneven bonds]"}, "lowest_mixture_of_other_formulas": [{"formula": "Y3Al2", "space_group": "I4/mcm", "share_of_atoms": 0.476, "formation_energy_eV_per_atom": -0.4, "structure_is_by_analogy": true}, {"formula": "Y2Al", "space_group": "Pnma", "share_of_atoms": 0.286, "formation_energy_eV_per_atom": -0.336, "structure_is_from": "the Materials Project"}, {"formula": "Y2O3", "space_group": "Ia-3", "share_of_atoms": 0.238, "formation_energy_eV_per_atom": -3.871, "structure_is_from": "the Materials Project"}], "energy_above_that_mixture_meV_per_atom": 81}, "notes_on_the_results": {"notes": ["No lower state came from starting with parallel or opposed spins."]}, "run_times": {"relaxation_and_ground_state": ["The learned potential PET-MAD, first guess at the structure, which DFT may not use (7 atoms): 11 s on 4 vCPUs (Intel Xeon).", "r²SCAN single point, 12 runs: from 4 s (7 atoms, 256 k-points, light settings) to 28 s (14 atoms, 128 k-points, spin-polarised, light settings) on 4 vCPUs, summing to 2.4 min.", "r²SCAN relaxation (7 atoms, 243 k-points, 5 steps): 8 s on 4 vCPUs (Intel Xeon 6975P-C).", "r²SCAN single point with band energies (7 atoms, 288 k-points, bands at 128 k-points): 7 s on 4 vCPUs (AMD EPYC 9R45).", "Together these used 11 vCPU-minutes."]}}